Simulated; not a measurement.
{"formula": "KLiO", "space_group": "Pnma", "property": "orbital make-up of the electronic states", "method": {"name": "r²SCAN, with Löwdin's projections of the states", "program": "our DFT code", "known_error": "In our tests on 61 crystals, our DFT code and VASP agreed within 0.05 eV on a centre and 1 point on a share nine times in ten, but another choice of orbitals often changes a share by 10 to 60% of itself, and typically moves a centre by 0.1 eV, or by 0.3 for an early metal's d and 0.7 for a metal's p."}, "notes": ["Our DFT code projects the states on free atoms' orbitals, made orthogonal by Löwdin's method, and our own script averages over energy, so counts and shares are approximate.", "A shell's centre is the mean energy of the middle 80% of its filled states, over all its element's atoms, and its marks are the means around their 10% and 90% points. Its count includes its share of the bonds, so a formally empty shell has one too.", "What a shell has below the lowest energy that is counted, as in the 2s bands of N, O and F, is left out, so its count can be short.", "Energies are from the valence-band top, and states are counted down to −12 eV, or −17 for K 3p. A shell may have gaps between its marks, so its centre is a mean and needn't be a level. Weight in a distant band can pull a mark far out, and the centre too.", "The shares of the highest filled and the lowest empty state are means over any states that are degenerate with them. Those within 0.3 eV can differ, since a flatter band nearby can outweigh that state.", "The remaining notes are on the crystal's structure and ground state.", "The gap in r²SCAN is typically 20 to 30% too narrow, by our tests."], "caution": "Some of these results are doubtful; see the notes after them.", "values": {"filled_shells": {"K 3p": {"electrons_per_atom": 6.0, "centre_eV": -13.04, "lower_mark_eV": -13.3, "upper_mark_eV": -12.8}, "O 2p": {"electrons_per_atom": 5.5, "centre_eV": -0.67, "lower_mark_eV": -1.2, "upper_mark_eV": -0.2}}, "shares_within_0.3_eV_of_the_valence_band_top_percent": {"O 2p": 95, "the rest": 5}, "shares_within_0.3_eV_of_the_conduction_band_bottom_percent": {"O 2p": 3, "the rest": 97}, "shares_of_the_highest_filled_state_percent": {"O 2p": 96, "the rest": 4}, "shares_of_the_lowest_empty_state_percent": {"O 2p": 1, "the rest": 99}}, "structure": {"cell": {"a": 6.255, "b": 3.433, "c": 8.334}, "sites": [["K", "4c", -0.0001, 0.25, 0.1798], ["Li", "4c", 0.3917, 0.25, 0.9972], ["O", "4c", 0.1932, 0.25, 0.5563]], "relaxed_in": "r²SCAN", "starting_structure": "a calculated one from the Open Quantum Materials Database"}, "ground_state": {"method": "r²SCAN", "program": "our DFT code", "energy_above_hull_meV_per_atom": 11, "magnetic_order": "none"}, "notes_on_the_results": {"notes": ["The highest energy at which K 3p holds most of the states is −12.67 eV, and the next band begins 11.10 eV above that.", "The rest of the states lies in shells that aren't named, such as most elements' outer s, or in no orbital, as between the atoms. At the conduction-band bottom it is so large that the named shells are a poor description. Most metals' empty p shells aren't projected on, so their neighbours' counts and shares take in part of that weight."]}, "run_times": {"this_property": ["Our DFT code, r²SCAN single point with density of states (12 atoms, 84 k-points, 1,008-point k-mesh for the density of states): 18 s on 16 vCPUs (Intel Xeon)."]}}